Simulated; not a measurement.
{"formula": "MnIn2I8", "space_group": "C2/m", "property": "relaxed structure and formation energy", "method": {"name": "r²SCAN+U+rVV10 (U = 1.7 eV on Mn)", "program": "our DFT code", "known_error": "On oxides and halides with a U in our tests, it missed measured formation enthalpies by 0.03 eV per atom and volumes by 2% on average. Its competing phases and elements may have used any of our builds. Put on one zero, their energies agreed within 0.13 meV per atom in nine of ten, but about one magnetic run in fifty ended in another state."}, "notes": ["A learned potential took the relaxation's first steps, and DFT finished it. No distortion of lower symmetry was looked for, except any that an order of spins or orbitals brings, so the crystal may be unstable against one.", "The values with spin–orbit coupling rest on a further run, with no atom moved and the spins started along c. All the others leave it out. In our tests on six compounds, our DFT code and VASP differed by 0.01 eV per atom on average in the coupling's effect on the formation energy.", "The hull is built from a list of measured and predicted phases of these elements, in the same method. Most of those were relaxed by a learned potential and then loosely by DFT, which in a few left the potential's cell as it was.", "The energies of the metals with a U, and of O₂, F₂ and Cl₂, each have a shift that is fitted to measured formation enthalpies.", "A label such as I1 counts that element's sites, in the structure's order.", "The formation energy is relative to Mn's fitted energy, fcc In and solid I₂.", "Its gap is called direct or indirect in the zone of the magnetic cell, which is twice as large as the crystal's primitive cell and folds its bands.", "In our tests on five chlorides and bromides, the gap in r²SCAN with a U was up to 1.5 eV too narrow.", "With spin–orbit coupling a gap in r²SCAN+U+rVV10 is usually too narrow, so it needn't be nearer the real one than the gap without.", "r²SCAN+U+rVV10 can choose the wrong magnetic order, or give one to a crystal that really has none."], "caution": "Some of these results are doubtful; see the notes after them.", "structure": {"cell": {"a": 14.959, "b": 8.572, "c": 7.031, "beta": 91.49}, "sites": [["Mn", "2a", 0, 0, 0], ["In", "4i", 0.1722, 0, 0.6041], ["I", "4i", 0.1747, 0, 0.2148], ["I", "4i", 0.3433, 0, 0.7289], ["I", "8j", 0.0744, 0.2414, 0.759]], "relaxed_in": "r²SCAN+U+rVV10 (U = 1.7 eV on Mn)", "before_relaxation": {"source": "a calculated one from the Alexandria database", "space_group": "C2/m", "cell": {"a": 13.605, "b": 11.317, "c": 7.171, "beta": 95.84}, "sites": [["Mn", "2a", 0, 0, 0], ["In", "4i", 0.1985, 0, 0.6456], ["I", "4i", 0.1893, 0, 0.257], ["I", "4i", 0.3916, 0, 0.7796], ["I", "8j", 0.088, 0.1828, 0.7861]]}}, "values": {"formation_energy_eV_per_atom": -0.646, "energy_above_hull_meV_per_atom": 32, "band_gap_eV": 1.99, "gap_is_direct": false, "least_direct_gap_eV": 2.01, "density_g_per_cm3": 4.79, "volume_Å3_per_atom": 40.96, "magnetic_order": "antiferromagnetic", "kind_of_order_is_decided_in_this_method": false, "net_moment_μB_per_formula_unit": 0.0, "formation_energy_with_spin_orbit_eV_per_atom": -0.634, "band_gap_with_spin_orbit_eV": 1.75, "dimensions_of_bonding": 1, "is_polar": false, "nearest_neighbours_Å": {"In–I": 2.68, "Mn–I": 2.91}, "neighbours": {"Mn": "6 I (4 at 2.91 and 2 at 2.98 Å) [MnI₆ octahedron]", "In": "4 I (1 at 2.68, 1 at 2.74 and 2 at 2.77 Å) [InI₄ tetrahedron, angles 97 to 114°]", "I1": "1 In at 2.74 Å and 1 Mn at 2.98 Å (In–I–Mn 118°)", "I2": "1 In at 2.68 Å", "I3": "1 In at 2.77 Å and 1 Mn at 2.91 Å (In–I–Mn 85°)"}, "shortest_distances_of_other_pairs_Å": {"Mn–In": 3.84}, "lowest_mixture_of_other_formulas": [{"formula": "InI3", "space_group": "C2/m", "share_of_atoms": 0.727, "formation_energy_eV_per_atom": -0.614, "structure_is_by_analogy": true}, {"formula": "MnI2", "space_group": "P-3m1", "share_of_atoms": 0.273, "formation_energy_eV_per_atom": -0.848, "structure_is_from": "the Materials Project"}], "energy_above_that_mixture_meV_per_atom": 32}, "notes_on_the_results": {"notes": ["The crystal's relaxation moved far from the starting structure.", "Through its 6 I, Mn shares edges with 2 In, and corners with 2 In. Through its 4 I, In shares an edge with 1 Mn, and a corner with 1 Mn.", "The strongest bonds, judged by their lengths, form chains, and the shortest contact between those is I–I at 4.11 Å.", "Another structure of this formula, one from Alexandria in space group C2/c, lies 8 meV per atom below the crystal. That structure has a formation energy of −0.654 eV per atom and 40.9 Å³ per atom, and is listed with 22 atoms in its primitive cell. On its own mesh of k-points, that structure's gap is 2.2 eV in r²SCAN+U+rVV10 (a full calculation may find another magnetic order, and a gap that differs by about 1 eV).", "The magnetic order is undecided, since the lowest states are too close to rank with confidence. The spins lie 7.0 Å or more apart and hardly couple, so they would be paramagnetic at all but the lowest temperatures.", "Occupations of the d shells' natural orbitals, out of 1 for each spin, with U = 1.7 eV on Mn: Mn, majority 1.00 × 5 and minority 0.12, 0.10, 0.02 × 2, 0.01.", "Its band edges weren't searched for again with spin–orbit coupling, so its gap with that may be too wide."]}, "run_times": {"relaxation_and_ground_state": ["The learned potential PET-OMat, first guess at the structure, which DFT may not use (11 atoms): 8 s on 4 vCPUs (Intel Xeon).", "Our DFT code, r²SCAN+U+rVV10 single point, 5 runs (11 atoms, spin-polarised): from 19 s (24 k-points, light settings) to 22 s (30 k-points, light settings) on 4 vCPUs (Intel Xeon), summing to 1.8 min.", "Our DFT code, r²SCAN+U+rVV10 single point, 12 runs (spin-polarised, light settings): from 8 s (11 atoms, 36 k-points) to 25 s (22 atoms, 30 k-points) on 16 vCPUs, summing to 3.0 min.", "Our DFT code, r²SCAN+U+rVV10 relaxation, 4 runs (spin-polarised): from 18 s (11 atoms, 24 k-points, 2 steps) to 29 s (22 atoms, 45 k-points, 2 steps) on 16 vCPUs (Intel Xeon), summing to 92 s.", "Our DFT code, r²SCAN+U+rVV10 single point with band energies, 3 runs (22 atoms, spin-polarised): from 34 s (12 k-points, bands at 12 k-points) to 80 s (45 k-points, bands at 43 k-points) on 16 vCPUs (Intel Xeon), summing to 2.9 min.", "Our DFT code, r²SCAN+U+rVV10+SOC single point with band energies (22 atoms, 12 k-points, bands at 12 k-points): 1.8 min on 16 vCPUs (Intel Xeon).", "Together these used 2.6 vCPU-hours."]}}